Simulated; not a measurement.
{"formula": "NbS3", "space_group": "P-1", "property": "point defect", "of": {"defect": "As on S's site", "site": ["S", "2i", 0.0352, 0.133, 0.837]}, "method": {"name": "DD-RSH-CAM supercell at one k-point, with the atoms held where r²SCAN+rVV10 left them after a search in PBEsol, and corrected for its size", "program": "VASP 6.6.1, with our DFT code for the band gap and the permittivities, and pydefect 0.10.1 for the correction", "known_error": "Four deep acceptors' levels were 0.4 to 1.2 eV deeper than measured."}, "notes": ["VASP then ran DD-RSH-CAM on three of the defect's structures and on the perfect cell, with the atoms held. Those are the states that were stable in r²SCAN or might become so, and the hybrid hasn't tested any other charge. The valence-band top is the perfect cell's highest level, moved by r²SCAN's step from its k-point to the true top, and the gap of 1.1 eV is DD-RSH-CAM's by our DFT code. DD-RSH-CAM's share of exact exchange falls from 100% at short range to 11% at long range, which is the inverse of the crystal's electronic permittivity, and is half way between at 0.4 Å. Where a band edge is made of d levels whose shell isn't full, DD-RSH-CAM's gap can be far too wide: by 1 to 3 eV in the monoxides from MnO to NiO (Liu et al., 2020, J. Phys.: Condens. Matter 32, 015502). In our tests it is 0.7 eV too wide in TiO₂, whose shell is empty, and in LiCoO₂, whose cobalt has no moment, it is 6.5 eV where HSE06 gives 4.2.", "Only the nearest neighbours are listed, so longer bonds may be left out."], "caution": "Some of these results are doubtful; see the notes after them.", "values": {"host_band_gap_eV": 1.1, "stable_charges": [1, 0, -1], "transition_levels": [{"charges": "+1/0", "above_valence_band_eV": 0.51, "below_conduction_band_eV": 0.6}, {"charges": "0/-1", "above_valence_band_eV": 0.98, "below_conduction_band_eV": 0.13}]}, "structure": {"cell": {"a": 4.995, "b": 6.755, "c": 9.184, "alpha": 90.07, "beta": 97.19, "gamma": 90.02}, "sites": [["Nb", "2i", 0.2137, 0.0973, 0.3447], ["Nb", "2i", 0.2166, 0.6492, 0.3537], ["S", "2i", 0.0244, 0.6229, 0.8127], ["S", "2i", 0.0352, 0.133, 0.837], ["S", "2i", 0.26, 0.3661, 0.544], ["S", "2i", 0.2651, 0.8856, 0.5633], ["S", "2i", 0.3661, 0.8678, 0.1564], ["S", "2i", 0.3779, 0.3764, 0.1857]], "relaxed_in": "r²SCAN+rVV10", "starting_structure": "a calculated one from the Materials Project"}, "ground_state": {"method": "r²SCAN+rVV10", "program": "our DFT code", "energy_above_hull_meV_per_atom": 21, "magnetic_order": "none"}, "notes_on_the_results": {"notes": ["Charges from +1 to −1 were calculated, in a supercell of 64 atoms whose images lie 11.4 Å apart. There, at one mean-value k-point, away from Γ, VASP relaxed ten defect structures with PBEsol, and then, with r²SCAN+rVV10, the best at each charge that the defect held. A relaxation stops, often at its first step in the second functional, once it is predicted to gain under 4 meV more in the first or 8 meV in the second, and that gain is counted. One that runs out of steps may have up to 50 meV left. The size correction (after Kumagai and Oba) uses a static permittivity of 6.5 to 13.2 by axis. Of three sites it is on the one that is lowest at a charge of −1, by 0.01 and 0.78 eV in PBEsol. Its other charges were started only there, and on another site its levels may differ. Of the six sites that S has, only three were calculated.", "As the Fermi level rises through the gap, the defect's charge goes from +1 to 0, then −1. (+1/0) lies 0.51 eV above the valence-band top and 0.60 eV below the conduction-band bottom. (0/−1) lies 0.98 eV above the valence-band top and 0.13 eV below the conduction-band bottom.", "Counting from the valence-band top, the study from r²SCAN+rVV10's energies, in HSE06's gap of 1.1 eV, has (+1/0) at 0.58 eV; (0/−1) at 0.98 eV. That puts (+1/0) 0.51 eV and (0/−1) 0.12 eV below HSE06's conduction-band bottom.", "At a charge of −1, it has 1 S at 2.19 Å and 2 Nb at 2.64 Å, where S had 1 S at 2.01 Å and 2 Nb at 2.50 Å. At a charge of 0, with one unpaired electron and 76% of the atoms' spin on two Nb, it has 1 S at 2.20 Å and 2 Nb at 2.61 Å, where S had 1 S at 2.01 Å and 2 Nb at 2.50 Å. At a charge of +1, it has 1 S at 2.21 Å and 2 Nb at 2.61 to 2.64 Å, where S had 1 S at 2.01 Å and 2 Nb at 2.50 Å.", "At a charge of −1, DD-RSH-CAM leaves a force of 0.8 eV/Å, net of any in the perfect cell, on an atom, so that state might gain up to some tenths of an eV by relaxing.", "The remaining notes are on the crystal's structure and ground state.", "The crystal lies 21 meV per atom above another structure of this formula, one from the Materials Project in space group P2_1/m.", "In r²SCAN+rVV10, a gap as narrow as this crystal's is often half the real one, or less."]}, "run_times": {"this_property": ["Our DFT code, r²SCAN DFPT permittivity and Born charges with their ground state (16 atoms, 128 k-points, further k-points of its own for the field's response): 6.7 min on 16 vCPUs (Intel Xeon).", "Our DFT code, RPA@r²SCAN dielectric matrix at one q-point with its ground state (16 atoms, 2 k-points, 1,282 empty bands, 150 eV screening cutoff): 70 s on 16 vCPUs (AMD EPYC).", "Our DFT code, DD-RSH-CAM single point (16 atoms, 64 k-points): 2.6 min on 32 vCPUs (AMD EPYC).", "Our DFT code, DD-RSH-CAM's screened stand-in single point with band energies (16 atoms, 64 k-points, bands at 6 k-points): 4.0 min on 32 vCPUs (AMD EPYC).", "Our DFT code, r²SCAN single point, 2 runs (16 atoms): 10 s (36 k-points) and 17 s (128 k-points) on 4 vCPUs.", "Our DFT code, r²SCAN single point with band energies, 2 runs (16 atoms, 84 k-points): 8 s (bands at 76 k-points) and 23 s (bands at 230 k-points) on 16 vCPUs.", "Our DFT code, r²SCAN single point with band energies, 3 runs (16 atoms): from 12 s (84 k-points, bands at 30 k-points) to 19 s (84 k-points, bands at 15 k-points) on 4 vCPUs, summing to 49 s.", "Our DFT code, HSE06 single point with band energies (16 atoms, 64 k-points, bands at 5 k-points): 87 s on 32 vCPUs (AMD EPYC).", "Our DFT code, r²SCAN DFPT Γ-point phonons, permittivity and Born charges with their ground state (16 atoms, 128 k-points, further k-points of its own for the field's response): 3.3 min on 16 vCPUs (AMD EPYC).", "pydefect, finite-size charge corrections, 12 runs: 2 to 3 s each on 4 vCPUs, summing to 26 s.", "Its runs, timed or not, include those on the perfect crystal, and the semilocal search for the defect's structures."]}}